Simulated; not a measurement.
{"formula": "TlSn2Br5", "space_group": "I4/mcm", "property": "refractive index and optical absorption", "method": {"name": "r²SCAN+rVV10 by independent particles, moved to HSE06's gap, without excitons, local fields, phonons or spin–orbit coupling", "program": "dft", "known_error": "In our tests on 54 crystals with direct gaps over 1.2 eV, it missed the refractive index measured below the gap by 3% on average, while Abbe numbers were about a quarter too high, and absorption near the edge was often only half the measured."}, "notes": ["If p, d or f levels of Tl form a band edge, spin–orbit coupling mixes them, which can brighten a weak or forbidden transition, though not one that parity forbids, and can shrink the spread between polarisations.", "The onsets share the error of HSE06's gap. In our tests on 31 oxides and halides of Zn, Cd, Ga, In, Ge, Sn or Sb, HSE06's gap was nearly always narrower than the measured one, by 0.55 eV on average.", "In our tests on five halides of Tl or Pb, HSE06's gap with the coupling was 0.4 to 1.0 eV narrower than the measured one.", "Coordinates of k are in the reciprocal axes of the conventional cell.", "The remaining notes are on the crystal's structure and ground state.", "Without spin–orbit coupling, the gap in r²SCAN+rVV10 of a halide of Tl or Pb is typically about 10% too narrow."], "caution": "Some of these results are doubtful; see the notes after them.", "values": {"refractive_index_at_long_wavelengths": 2.4, "electronic_permittivity": 5.74, "refractive_index_at_589_nm": 2.56, "refractive_index_at_589_nm_by_polarisation": {"across c": 2.6, "along c": 2.47}, "birefringence_at_long_wavelengths": 0.085, "birefringence_at_589_nm": 0.132, "abbe_number": 11, "onset_of_direct_absorption_at_1_per_μm_eV": 3.23, "onset_above_band_gap_eV": 0.25, "onset_of_direct_absorption_at_10_per_μm_eV": 3.31, "direct_absorption_at_589_nm_per_μm": 0, "efficiency_of_an_ideal_solar_cell_0.5_μm_thick_by_direct_absorption_percent": 2.5}, "structure": {"cell": {"a": 8.291, "c": 14.249}, "sites": [["Tl", "4a", 0, 0, 0.25], ["Sn", "8h", 0.1749, 0.6749, 0], ["Br", "4c", 0, 0, 0], ["Br", "16l", 0.1604, 0.6604, 0.3606]], "relaxed_in": "r²SCAN+rVV10", "starting_structure": "a calculated one from the Materials Project"}, "ground_state": {"method": "r²SCAN+rVV10", "program": "dft", "energy_above_hull_meV_per_atom": 0, "magnetic_order": "none"}, "notes_on_the_results": {"notes": ["Every transition is moved up by 0.49 eV, which makes the least direct gap 3.20 eV, as in HSE06. The band gap in HSE06 is 2.99 eV, and without phonons nothing is absorbed between the two.", "The transition across r²SCAN+rVV10's least direct gap, at the zone-boundary point k = (0, 0, 1), is forbidden or nearly so: its Kane energy 2|p|²/m is under 0.01 eV. The first transition at that point whose mean Kane energy is 1 eV or more lies 0.09 eV higher.", "Some polarisation reaches 1 per μm at 3.23 eV, and at 3.49 eV all of them do, a spread of 0.26 eV. By axis, it is first reached at 3.23 eV across c and 3.49 eV along c.", "Up to 10 eV, the mean ε₂, smoothed, has a peak of 11 at 5.4 eV.", "Sunlight (AM1.5G) offers 1.9 mA/cm² above the band gap of 2.99 eV, of which a film 500 nm thick on a mirror, with no reflection at its front, absorbs 1.0 by direct transitions. With only the radiative loss of a perfect absorber with that gap, a film's efficiency would be 2.5%.", "Spin–orbit coupling, which is left out, narrows the least direct gap by 0.08 eV, and may move the onsets by as much."]}, "run_times": {"this_property": ["HSE06 single point with band energies (16 atoms, 3×3×3 k-mesh, bands at 5 k-points): 40 s on 16 vCPUs (Intel Xeon).", "r²SCAN+rVV10 single point with independent-particle optics, 2 runs (16 atoms, 32 k-points): 39 s (1 k-point for the optics, 36 empty bands) and 5.2 min (86 empty bands) on 4 vCPUs (AMD EPYC).", "Together these used 34 vCPU-minutes."]}}